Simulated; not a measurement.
{"formula": "SrMgBe2H8", "space_group": "P-3", "property": "refractive index and optical absorption", "method": {"name": "r²SCAN by independent particles, moved to HSE06's gap, without excitons, local fields, phonons or spin–orbit coupling", "program": "dft", "known_error": "In our tests on 54 crystals with direct gaps over 1.2 eV, it missed the refractive index measured below the gap by 3% on average, while Abbe numbers were about a quarter too high, and absorption near the edge was often only half the measured."}, "notes": ["Coordinates of k are in the reciprocal axes of the conventional cell.", "The remaining notes are on the crystal's structure and ground state.", "The gap in r²SCAN is typically 20 to 30% too narrow, by our tests."], "values": {"refractive_index_at_long_wavelengths": 1.78, "electronic_permittivity": 3.18, "refractive_index_at_589_nm": 1.82, "refractive_index_at_589_nm_by_polarisation": {"across c": 1.82, "along c": 1.83}, "birefringence_at_long_wavelengths": 0.013, "birefringence_at_589_nm": 0.014, "abbe_number": 30, "onset_of_direct_absorption_at_1_per_μm_eV": 5.79, "onset_above_band_gap_eV": 0.46, "onset_of_direct_absorption_at_10_per_μm_eV": 5.85, "direct_absorption_at_589_nm_per_μm": 0, "efficiency_of_an_ideal_solar_cell_0.5_μm_thick_by_direct_absorption_percent": 0.0}, "structure": {"cell": {"a": 4.501, "c": 6.915}, "sites": [["Sr", "1a", 0, 0, 0], ["Mg", "1b", 0, 0, 0.5], ["Be", "2d", "1/3", "2/3", 0.2625], ["H", "2d", "1/3", "2/3", 0.0542], ["H", "6g", 0.0558, 0.3421, 0.3166]], "relaxed_in": "r²SCAN", "starting_structure": "a calculated one from the Alexandria database"}, "ground_state": {"method": "r²SCAN", "program": "dft", "energy_above_hull_meV_per_atom": 2, "magnetic_order": "none"}, "notes_on_the_results": {"notes": ["Every transition is moved up by 0.65 eV, which makes the least direct gap 5.79 eV, as in HSE06. The band gap in HSE06 is 5.34 eV, and without phonons nothing is absorbed between the two.", "The transition across r²SCAN's least direct gap, at a point near k = (0.27, −0.24, 0.25), is allowed: its Kane energy 2|p|²/m is 1.07 eV, as a mean over polarisations (0.85 across c and 1.5 along c).", "Up to 13 eV, the mean ε₂, smoothed by 0.1 eV, has peaks of 4.7 at 6.8 eV and 5.6 at 8.1 eV.", "The onsets share the error of HSE06's gap. In our tests on crystals other than halides to which it gave 4 to 6 eV, HSE06 missed 14 measured band gaps by 0.4 eV on average, nearly always too narrow, and 28 edges of absorption by as much, either way."]}, "run_times": {"this_property": ["HSE06 single point with band energies (12 atoms, 48 k-points, bands at 4 k-points): 7 s on 16 vCPUs (AMD EPYC).", "r²SCAN single point with independent-particle optics (12 atoms, 144 k-points, 51 bands, k·p interpolation between the k-points): 22 s on 4 vCPUs (Intel Xeon).", "r²SCAN single point with independent-particle optics (12 atoms, 144 k-points, 1 k-point for the optics, 26 empty bands): 8 s on 4 vCPUs (Intel Xeon).", "Together these used 3.9 vCPU-minutes."]}}